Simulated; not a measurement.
{"formula": "Zr2CoIr2CuAl2", "space_group": "P-4m2", "property": "magnetocrystalline anisotropy and orbital moments", "method": {"name": "r²SCAN with spin–orbit coupling, in the projected form, by second variation, summed by tetrahedra", "program": "dft", "known_error": "On 20 ferromagnetic metals in our tests, given their measured structures and orders, it had the measured easy direction for 16 and the anisotropy constant within a factor of two for 10, but another order can reverse its sign. r²SCAN has no unique form for spins that can tilt. On 60 random magnets with small cells, in the DFT code but with smearing, older PAW data and coarser k-meshes, the spin–orbit part in its multicollinear form, which we trust less, differed from the projected form's by a median of 21%, and had the other sign for 6. In the projected form, second variation came within 10% of self-consistent runs for 56 of the 58 of those that had both."}, "notes": ["In the calculated order, spins are opposed in all of the Co–Co pairs at 4.42 Å and in none at 6.25 Å. The real crystal's pattern can be another.", "With so heavy an element, second variation can be a third off a self-consistent result.", "The anisotropy is for 0 K, and includes the dipolar energy. We haven't tested the orbital moments against measurements.", "An element's sites are numbered as they come in the structure.", "The remaining notes are on the crystal's structure and ground state.", "r²SCAN puts the magnetic metals Cr, Fe and Co too low in energy beside many of their compounds, so one that has been made can seem unstable, most of all where that element is among its competing phases.", "r²SCAN can give a metal moments that are too large, or that the real one lacks, and can choose the wrong order."], "values": {"anisotropy_constant_MJ_per_m3": 0.44, "anisotropy_energy_meV_per_magnetic_atom": 0.34, "easy_axis": "c", "direction_is_clear_of_the_k_point_error": true, "orbital_moments_μB": {"spins along c": {"Co": 0.037, "Ir2": 0.009}, "spins along [110]": {"Co": 0.038, "Ir2": 0.018}}}, "structure": {"cell": {"a": 4.423, "c": 6.276}, "sites": [["Zr", "2g", 0, 0.5, 0.2487], ["Co", "1a", 0, 0, 0], ["Ir", "1b", 0.5, 0.5, 0], ["Ir", "1d", 0, 0, 0.5], ["Cu", "1c", 0.5, 0.5, 0.5], ["Al", "2g", 0, 0.5, 0.7536]], "relaxed_in": "r²SCAN", "starting_structure": "a calculated one from the Open Quantum Materials Database"}, "ground_state": {"method": "r²SCAN", "program": "dft", "energy_above_hull_meV_per_atom": 34, "magnetic_order": "antiferromagnetic"}, "notes_on_the_results": {"notes": ["Spin–orbit coupling is added to the collinear state by second variation. In r²SCAN the spin moments within atomic spheres are Co ±1.59, Ir2 ±0.10 μB.", "The easy axis is c. Spins at right angles to it, along [110], cost 0.337 meV per magnetic atom more, so K = 0.44 MJ/m³, to within about 0.05 from the k-points and how they are summed.", "In meV per magnetic atom, the energy along [110] less that along c is made of +0.307 from spin–orbit coupling in second variation with smearing, +0.026 from removing the smearing and +0.004 from the dipolar fields between the atoms (without a sample's shape). Half the change in each element's spin–orbit energy is Zr +0.128, Co +0.052, Ir +0.089, Cu −0.011, Al −0.005. That splits what two elements cause together equally between them, and would add up to the first part if second order were exact.", "Orbital moments are means over a site's atoms, projected on orthogonalised (Löwdin) atomic orbitals, in second variation, and positive where parallel to the atom's spin.", "The dipolar part is summed over the spin density of the run without spin–orbit coupling. It leaves out each atom's field on itself, taking an atom to be all the points that lie nearest to it.", "In its projected form, r²SCAN sees the spin density only along the direction that is being tested, so a tilt of the spins away from that direction has no exchange field.", "The finest k-mesh has 5,832 points. The directions' energies are summed on it by tetrahedra, which have no smearing but converge more slowly with the k-mesh. The density, the spin and orbital moments and the elements' shares have a Gaussian smearing of 0.1 eV. The PAW data and the cutoff, of 627 eV, are the defaults of the DFT code."]}, "run_times": {"this_property": ["r²SCAN single point (16 atoms, 216 k-points, spin-polarised): 50 s on 8 vCPUs (Intel Xeon).", "NumPy and SciPy, dipolar sum over the spin density: 10 s on 8 vCPUs (Intel Xeon).", "r²SCAN single point with force-theorem magnetic anisotropy, continued from the converged state, 2 runs (16 atoms, 216 k-points, spin-polarised): 7.7 min (1,728-point k-mesh for the non-self-consistent bands) and 22 min (5,832-point k-mesh for the non-self-consistent bands) on 8 vCPUs (Intel Xeon).", "Together these used 4.1 vCPU-hours."]}}